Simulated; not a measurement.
{"formula": "Ta3S5", "space_group": "P1", "property": "band gap", "method": {"name": "HSE06, without phonons or spin–orbit coupling, but for the values that name the coupling", "program": "dft", "known_error": "In our tests HSE06 closed several narrow gaps, of up to 0.3 eV, and an optical one of 0.75 eV. A zero can also be false where the real crystal has a lower symmetry."}, "notes": ["The calculation keeps the crystal's symmetry, so it could miss a gap that needs orbitals or charges to order, or atoms to pair."], "caution": "The crystal's structure or ground state is in some doubt; see the notes after the results.", "structure": {"cell": {"a": 7.875, "b": 8.832, "c": 9.192, "alpha": 93.97, "beta": 95.14, "gamma": 113.4}, "sites": [["Ta", "1a", 0, 0, 0], ["Ta", "1a", 0.0306, 0.8968, 0.5038], ["Ta", "1a", 0.1412, 0.3086, 0.6042], ["Ta", "1a", 0.233, 0.7051, 0.703], ["Ta", "1a", 0.3391, 0.1039, 0.8016], ["Ta", "1a", 0.4346, 0.5026, 0.8957], ["Ta", "1a", 0.544, 0.908, 0.0031], ["Ta", "1a", 0.5924, 0.3949, 0.5974], ["Ta", "1a", 0.6381, 0.303, 0.1068], ["Ta", "1a", 0.7394, 0.7068, 0.2016], ["Ta", "1a", 0.8385, 0.1032, 0.3004], ["Ta", "1a", 0.9357, 0.5042, 0.4033], ["S", "1a", 0.0038, 0.0539, 0.7336], ["S", "1a", 0.0452, 0.9534, 0.249], ["S", "1a", 0.1065, 0.4529, 0.8319], ["S", "1a", 0.1321, 0.3565, 0.3424], ["S", "1a", 0.2078, 0.8539, 0.9343], ["S", "1a", 0.2295, 0.7528, 0.4433], ["S", "1a", 0.3038, 0.2536, 0.0315], ["S", "1a", 0.3251, 0.1427, 0.5354], ["S", "1a", 0.4119, 0.6562, 0.1267], ["S", "1a", 0.431, 0.5672, 0.6347], ["S", "1a", 0.5085, 0.0504, 0.2313], ["S", "1a", 0.5318, 0.9544, 0.7408], ["S", "1a", 0.6016, 0.4526, 0.3321], ["S", "1a", 0.6411, 0.354, 0.8483], ["S", "1a", 0.704, 0.8527, 0.4275], ["S", "1a", 0.7321, 0.7473, 0.9325], ["S", "1a", 0.8046, 0.2512, 0.5308], ["S", "1a", 0.8382, 0.1702, 0.0401], ["S", "1a", 0.8986, 0.6492, 0.6347], ["S", "1a", 0.933, 0.5556, 0.1444]], "relaxed_in": "r²SCAN", "starting_structure": "a guess, made by putting other elements into another crystal's structure, and relaxing or resizing it with learned potentials"}, "values": {"band_gap_eV": 0.0, "band_gap_with_spin_orbit_eV": 0.0}, "ground_state": {"method": "r²SCAN", "program": "dft", "energy_above_hull_meV_per_atom": 0, "band_gap_eV": 0.0, "band_gap_with_spin_orbit_eV": 0.0, "magnetic_order": "none"}, "notes_on_the_results": {"notes": ["The valence and conduction bands overlap, by at least 0.09 eV.", "When HSE06 is made self-consistent with spin–orbit coupling, any gap is still under 0.05 eV.", "The remaining notes are on the crystal's structure and ground state.", "The ground state's bands, in r²SCAN, touch or overlap only slightly, and that functional can close a real gap."]}, "run_times": {"this_property": ["HSE06 single point with band energies (32 atoms, 24 k-points, bands at 9 k-points): 11 min on 32 vCPUs (AMD EPYC).", "HSE06 single point (32 atoms, 24 k-points): 8.7 min on 32 vCPUs (AMD EPYC).", "HSE06+SOC single point with band energies (32 atoms, 24 k-points, bands at 1 k-point): 7.9 h on 8 vCPUs (AMD EPYC).", "Together these used 74 vCPU-hours."]}}